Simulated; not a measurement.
{"formula": "Gd3CuGeS7", "space_group": "P6_3", "property": "Bader charges", "method": {"name": "r²SCAN, with Bader's analysis of the density", "program": "our DFT code", "known_error": "In our tests on over 100 crystals, our DFT code's and VASP's mean charges of an element differed by 0.01 e in the median, and by about 0.3 e at most, in perchlorates, where our DFT code's match a calculation with all the electrons."}, "notes": ["Sites are numbered by element in the order of the structure's list, and are given only where an element's atoms differ by 0.05 e or more.", "A Bader charge is not an oxidation state: in a salt it's usually smaller, and in an alloy it also counts how the atoms share the space.", "Our own script averages the atoms' charges, and gives any maximum of the density on a bond between two like atoms of a non-metal or metalloid to those atoms.", "The remaining notes are on the crystal's structure and ground state.", "The gap in r²SCAN is typically 20 to 30% too narrow, by our tests.", "r²SCAN can choose the wrong magnetic order, or give one to a crystal that really has none."], "caution": "The crystal's structure or ground state is in some doubt; see the notes after the results.", "values": {"mean_charges_e": {"Gd": 1.95, "Cu": 0.39, "Ge": 1.44, "S": -1.1}, "charges_of_unlike_sites_e": {"S1": -1.04, "S2": -1.18, "S3": -1.03}, "mean_basin_volumes_Å3": {"Gd": 16.6, "Cu": 12.9, "Ge": 11.8, "S": 25.1}}, "structure": {"cell": {"a": 9.96, "c": 5.824}, "sites": [["Gd", "6c", 0.1315, 0.3573, 0], ["Cu", "2a", 0, 0, 0.0496], ["Ge", "2b", "1/3", "2/3", 0.417], ["S", "2b", "1/3", "2/3", 0.7921], ["S", "6c", 0.0961, 0.2555, 0.533], ["S", "6c", 0.1008, 0.58, 0.2601]], "relaxed_in": "r²SCAN", "starting_structure": "a calculated one from the Materials Project"}, "ground_state": {"method": "r²SCAN", "program": "our DFT code", "energy_above_hull_meV_per_atom": 0, "magnetic_order": "ferrimagnetic", "kind_of_order_is_decided_in_this_method": false}, "notes_on_the_results": {"notes": ["The remaining notes are on the crystal's structure and ground state.", "The magnetic order is undecided, since the lowest states are too close to rank with confidence."]}, "run_times": {"this_property": ["Our DFT code, r²SCAN single point with Bader charges (24 atoms, 128 k-points, spin-polarised): 4.4 min on 16 vCPUs (AMD EPYC)."]}}